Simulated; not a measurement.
{"formula": "Sc4CSe2", "space_group": "Cmmm", "property": "relaxed structure and formation energy", "method": {"name": "r²SCAN", "program": "dft", "known_error": "On compounds other than oxides and halides in our tests, it missed measured formation enthalpies by 0.06 eV per atom and volumes by 1.6% on average. Its competing phases and elements may have used any of our builds. Put on one zero, their energies agreed within 0.13 meV per atom in nine of ten, but about one magnetic run in fifty ended in another state."}, "notes": ["A learned potential took the relaxation's first steps, and DFT finished it. No distortion of lower symmetry was looked for, except any that an order of spins or orbitals brings, so the crystal may be unstable against one.", "The hull is built from a list of measured and predicted phases of these elements, in the same method. Most of those were relaxed by a learned potential and then loosely by DFT, which in a few left the potential's cell as it was.", "In our tests the cohesive energies of 22 transition metals missed by 0.4 eV per atom on average, and a compound carries its elements' errors in proportion.", "The states at the Fermi level are averaged over about 0.1 eV.", "A label such as Sc1 counts that element's sites, in the structure's order.", "The formation energy is relative to hcp Sc (ferromagnetic in r²SCAN, unlike the real metal; the moments lower that metal by about 40 meV per Sc atom), graphite and trigonal Se.", "Our list of phases has no other structure of this formula, so none was compared."], "structure": {"cell": {"a": 7.6, "b": 10.52, "c": 3.625}, "sites": [["Sc", "4g", 0.2995, 0, 0], ["Sc", "4j", 0, 0.286, 0.5], ["C", "2c", 0.5, 0, 0.5], ["Se", "4e", 0.25, 0.25, 0]], "relaxed_in": "r²SCAN", "before_relaxation": {"source": "a calculated one from the Alexandria database", "space_group": "Cmmm", "cell": {"a": 7.689, "b": 10.573, "c": 3.635}, "sites": [["Sc", "4g", 0.3045, 0, 0], ["Sc", "4j", 0, 0.2872, 0.5], ["C", "2c", 0.5, 0, 0.5], ["Se", "4e", 0.25, 0.25, 0]]}}, "values": {"formation_energy_eV_per_atom": -1.243, "energy_above_hull_meV_per_atom": 87, "cohesive_energy_eV_per_atom": 5.35, "band_gap_eV": 0.0, "states_at_fermi_level_per_eV_per_atom": 0.67, "unenhanced_sommerfeld_coefficient_mJ_per_K2_per_mol_of_atoms": 1.58, "density_g_per_cm3": 4.01, "volume_Å3_per_atom": 20.7, "magnetic_order": "none", "dimensions_of_bonding": 3, "is_polar": false, "nearest_neighbours_Å": {"Sc–C": 2.25, "Sc–Se": 2.65}, "neighbours": {"Sc1": "2 C at 2.37 Å (100° apart), 2 Se at 2.66 Å and 7 Sc (1 at 3.05, 4 at 3.27 and 2 at 3.63 Å)", "Sc2": "1 C at 2.25 Å, 4 Se at 2.65 Å and 6 Sc (4 at 3.27 and 2 at 3.63 Å) [ScCSe₄ square pyramid]", "C": "6 Sc (2 at 2.25 and 4 at 2.37 Å)", "Se": "6 Sc (4 at 2.65 and 2 at 2.66 Å)"}, "lowest_mixture_of_other_formulas": [{"formula": "Sc6CSe5", "space_group": "C2/m", "share_of_atoms": 0.527, "formation_energy_eV_per_atom": -1.71, "structure_is_by_analogy": true}, {"formula": "Sc6C3Se2", "space_group": "C2/m", "share_of_atoms": 0.363, "formation_energy_eV_per_atom": -1.18, "structure_is_from": "Alexandria"}, {"formula": "Sc", "share_of_atoms": 0.11}], "energy_above_that_mixture_meV_per_atom": 87}, "notes_on_the_results": {"notes": ["Through its 2 C and 2 Se, Sc1 shares edges with 5 Sc, and corners with 10 Sc (Sc–C/Se–Sc 100 to 180°). Through its 1 C and 4 Se, Sc2 shares edges with 8 Sc, and corners with 9 Sc (Sc–Se/C–Sc 104 to 180°).", "No lower state came from starting with parallel or opposed spins."]}, "run_times": {"relaxation_and_ground_state": ["The learned potential PET-MAD, first guess at the structure, which DFT may not use (7 atoms): 11 s on 4 vCPUs (AMD EPYC).", "r²SCAN single point, 9 runs (7 atoms): from 7 s (240 k-points, light settings) to 20 s (240 k-points, spin-polarised, light settings) on 4 vCPUs (AMD EPYC), summing to 2.0 min.", "r²SCAN single point, 4 runs (14 atoms, spin-polarised, light settings): from 9 s (5×5×5 k-mesh) to 26 s (128 k-points) on 16 vCPUs (AMD EPYC), summing to 65 s.", "r²SCAN relaxation (7 atoms, 250 k-points, 6 steps): 23 s on 4 vCPUs (AMD EPYC).", "r²SCAN single point with band energies (7 atoms, 324 k-points, bands at 264 k-points): 10 s on 16 vCPUs (AMD EPYC).", "Together these used 30 vCPU-minutes."]}}